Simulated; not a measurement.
{"formula": "Rh3Ga16", "space_group": "Ccce", "property": "orbital make-up of the electronic states", "method": {"name": "r²SCAN, with Löwdin's projections of the states", "program": "our DFT code", "known_error": "In our tests on 61 crystals, our DFT code and VASP agreed within 0.05 eV on a centre and 1 point on a share nine times in ten, but another choice of orbitals often changes a share by 10 to 60% of itself, and typically moves a centre by 0.1 eV, or by 0.3 for an early metal's d and 0.7 for a metal's p."}, "notes": ["Our DFT code projects the states on free atoms' orbitals, made orthogonal by Löwdin's method, and our own script averages over energy, so counts and shares are approximate.", "A shell's centre is the mean energy of the middle 80% of its filled states, over all its element's atoms, and its marks are the means around their 10% and 90% points. Its count includes its share of the bonds, so a formally empty shell has one too.", "Energies are from the Fermi level, and states are counted down to −12 eV, or −17 for Ga 4s and Ga 4p. A shell may have gaps between its marks, so its centre is a mean and needn't be a level. Weight in a distant band can pull a mark far out, and the centre too.", "Densities of states are of both spins, and are converged to about 5%, except beside narrow peaks and in dips. Those at the Fermi level are averaged over about 0.1 eV, so beside a steep edge they take in its tail.", "The rest of the states lies in shells that aren't named, such as most elements' outer s, or in no orbital, as between the atoms. Most metals' empty p shells aren't projected on, so their neighbours' counts and shares take in part of that weight."], "values": {"filled_shells": {"Rh 4d": {"electrons_per_atom": 8.3, "centre_eV": -3.39, "lower_mark_eV": -5.5, "upper_mark_eV": -1.6}, "Ga 4s": {"electrons_per_atom": 1.1, "centre_eV": -6.46, "lower_mark_eV": -10.3, "upper_mark_eV": -1.7}, "Ga 4p": {"electrons_per_atom": 1.9, "centre_eV": -4.22, "lower_mark_eV": -9.2, "upper_mark_eV": -0.9}}, "states_at_the_fermi_level_per_eV_per_atom": 0.21, "mean_states_per_eV_per_atom_in_ranges_from_the_fermi_level": {"−1.5 to 0 eV": 0.33, "−0.3 to 0 eV": 0.23, "0 to 0.3 eV": 0.24, "0 to 1.5 eV": 0.29}, "shares_at_the_fermi_level_percent": {"Ga 4p": 58, "Ga 4s": 25, "Rh 4d": 14, "the rest": 3}, "states_at_the_fermi_level_per_eV_per_atom_of_its_element": {"Rh 4d": 0.18, "Ga 4s": 0.064, "Ga 4p": 0.14}}, "structure": {"origin_choice": 2, "cell": {"a": 6.482, "b": 30.238, "c": 6.467}, "sites": [["Rh", "4a", 0, 0.25, 0.25], ["Rh", "8f", 0, 0.09, 0.25], ["Ga", "8f", 0, 0.0091, 0.25], ["Ga", "8f", 0, 0.1705, 0.25], ["Ga", "16i", 0.1451, 0.1277, 0.6038], ["Ga", "16i", 0.1496, 0.2169, 0.6005], ["Ga", "16i", 0.1585, 0.0614, 0.9078]], "relaxed_in": "r²SCAN", "starting_structure": "a calculated one from the Materials Project"}, "ground_state": {"method": "r²SCAN", "program": "our DFT code", "energy_above_hull_meV_per_atom": 1, "magnetic_order": "none"}, "notes_on_the_results": {"notes": ["Within 1.5 eV of the Fermi level the density of states, per eV and atom and averaged over about 0.1 eV, is highest (0.52) at −1.45 eV. Within 1.5 eV of the Fermi level it is lowest (0.21) at the Fermi level."]}, "run_times": {"this_property": ["Our DFT code, r²SCAN single point with density of states (38 atoms, 6×6×6 k-mesh, 1,210-point k-mesh for the density of states): 6.2 min on 16 vCPUs (AMD EPYC)."]}}